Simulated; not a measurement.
{"formula": "LiInAs2O7", "space_group": "C2", "property": "spin–orbit splittings at the band edges", "method": {"name": "r²SCAN with spin–orbit coupling", "program": "dft", "known_error": "In our tests on 11 semiconductors with no atom heavier than tellurium, r²SCAN's split-off energies were typically 5% under the measured ones (in Carrier and Wei, arXiv:cond-mat/0403409), while its gaps are usually too narrow, and its spin splittings have had only one test against measurement (Sakano et al., arXiv:1205.3005)."}, "notes": ["The bands, and so the gap, were made self-consistent with spin–orbit coupling, with no atom moved.", "Coordinates of k are in the reciprocal axes of the conventional cell.", "The remaining notes are on the crystal's structure and ground state.", "The gap in r²SCAN is typically 20 to 30% too narrow, by our tests."], "values": {"r²SCAN_gap_without_the_coupling_eV": 3.55, "r²SCAN_gap_with_the_coupling_eV": 3.55, "valence_top_at": "zone-boundary point k = (0, 0, 0.5)", "conduction_bottom_at": "Γ", "valence_spin_splitting_meV": 0, "valence_spin_splitting_coefficient_α_eV_Å": "under 0.05", "conduction_spin_splitting_meV": 0, "conduction_spin_splitting_coefficient_α_eV_Å": "under 0.05"}, "structure": {"cell": {"a": 6.821, "b": 8.671, "c": 4.849, "beta": 103.64}, "sites": [["Li", "2a", 0, 0, 0], ["In", "2a", 0, 0.6217, 0], ["As", "4c", 0.2196, 0.2922, 0.4081], ["O", "2b", 0, 0.2329, 0.5], ["O", "4c", 0.112, 0.8101, 0.2799], ["O", "4c", 0.1986, 0.4599, 0.2387], ["O", "4c", 0.2463, 0.1422, 0.2008]], "relaxed_in": "r²SCAN", "starting_structure": "a calculated one from the Alexandria database"}, "ground_state": {"method": "r²SCAN", "program": "dft", "energy_above_hull_meV_per_atom": 5, "magnetic_order": "none"}, "notes_on_the_results": {"notes": ["Without the coupling, neither edge is a threefold level that lies clear of the other bands, so no split-off energy is given.", "Spins at the valence edge: the band's two branches lie within 1 meV of each other. Near the zone-boundary point k = (0, 0, 0.5) they have no splitting that is linear in k, or one with a coefficient under 0.05 eV Å. The fit gives about 0.005, which is too small to be resolved here.", "Spins at the conduction edge: the band's two branches lie within 1 meV of each other. Near Γ they have no splitting that is linear in k, or one with a coefficient under 0.05 eV Å. The fit gives about 0.007, which is too small to be resolved here."]}, "run_times": {"this_property": ["r²SCAN+SOC single point with band energies (11 atoms, 75 k-points, with a search for the band edges over many further k-points): 26 s on 16 vCPUs (Intel Xeon)."]}}